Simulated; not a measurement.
{"formula": "Ca2PaScP4", "space_group": "P2/m", "property": "refractive index and optical absorption", "method": {"name": "r²SCAN by independent particles, moved to HSE06's gap, without excitons, local fields, phonons or spin–orbit coupling", "program": "dft", "known_error": "In our tests on 54 crystals with direct gaps over 1.2 eV, it missed the refractive index measured below the gap by 3% on average, while Abbe numbers were about a quarter too high, and absorption near the edge was often only half the measured."}, "notes": ["If p, d or f levels of Pa form a band edge, spin–orbit coupling mixes them, which can brighten a weak or forbidden transition, though not one that parity forbids, and can shrink the spread between polarisations. r²SCAN misplaces the f levels of Pa, so the transitions from or to them are unreliable.", "The onsets share the error of HSE06's gap. In our three tests on gaps that end in an empty f level, HSE06 without spin–orbit coupling lay 0 to 1.1 eV above the measured optical gap.", "The remaining notes are on the crystal's structure and ground state.", "Few compounds of Pa have been made, so a missing competing phase is likelier than usual."], "caution": "Some of these results are doubtful; see the notes after them.", "values": {"refractive_index_at_long_wavelengths": 3.51, "electronic_permittivity": 12.3, "refractive_index_at_589_nm": 3.8, "refractive_index_at_589_nm_by_polarisation": {"nearly perpendicular to the ab plane": 3.54, "at 6° from a": 4.04, "along b": 3.83}, "birefringence_at_long_wavelengths": 0.309, "birefringence_at_589_nm": 0.498, "abbe_number": null, "onset_of_direct_absorption_at_1_per_μm_eV": 0.98, "onset_above_band_gap_eV": 0.17, "onset_of_direct_absorption_at_10_per_μm_eV": 1.62, "direct_absorption_at_589_nm_per_μm": 36, "efficiency_of_an_ideal_solar_cell_0.5_μm_thick_by_direct_absorption_percent": 23.3}, "structure": {"cell": {"a": 6.85, "b": 4.03, "c": 7.004, "beta": 109.05}, "sites": [["Ca", "1a", 0, 0, 0], ["Ca", "1e", 0.5, 0.5, 0], ["Pa", "1f", 0, 0.5, 0.5], ["Sc", "1g", 0.5, 0, 0.5], ["P", "2m", 0.245, 0, 0.7269], ["P", "2n", 0.2588, 0.5, 0.2767]], "relaxed_in": "r²SCAN", "starting_structure": "a calculated one from the Alexandria database"}, "ground_state": {"method": "r²SCAN", "program": "dft", "energy_above_hull_meV_per_atom": 26, "magnetic_order": "none"}, "notes_on_the_results": {"notes": ["Every transition is moved up by 0.20 eV, which makes the least direct gap 0.81 eV, as in HSE06. That is also its band gap.", "The transition across r²SCAN's least direct gap, at Γ, is weak: its Kane energy 2|p|²/m is 0.42 eV, as a mean over polarisations. That is summed over the 2 transitions within about 0.03 eV of the lowest. The first transition at that point whose mean Kane energy is 1 eV or more lies 0.75 eV higher.", "Some polarisation reaches 1 per μm at 0.86 eV, and at 1.49 eV all of them do, a spread of 0.64 eV. The first polarisation lies at 46° from c and the last at 17° from c, 63° apart.", "Up to 8 eV, the mean ε₂, smoothed by 0.1 eV, has peaks of 14 at 2.6 eV and 8.7 at 6.2 eV.", "Light of 589 nm lies above the direct gap, so the index there is the real part of a complex one, which we haven't tested and which can change fast with the wavelength. The mean index doesn't rise from 656 nm to 486, where it is 4.29 and 3.57, so it has no Abbe number.", "Sunlight (AM1.5G) offers 54.0 mA/cm² above the band gap of 0.81 eV, of which a film 500 nm thick on a mirror, with no reflection at its front, absorbs 48.4. With only the radiative loss of a perfect absorber with that gap, a film's efficiency would be 23.3%.", "Spin–orbit coupling, which is left out, narrows the least direct gap by 0.05 eV, and may move the onsets by as much.", "The remaining notes are on the crystal's structure and ground state.", "At its size, the gap in r²SCAN is typically 20 to 40% too narrow, by our tests, and can be under half the real one."]}, "run_times": {"this_property": ["HSE06 single point with band energies (8 atoms, 80 k-points, bands at 8 k-points): 1.8 min on 16 vCPUs (Intel Xeon).", "r²SCAN single point with independent-particle optics (8 atoms, 180 k-points, 94 bands, k·p interpolation between the k-points): 1.9 min on 4 vCPUs (Intel Xeon).", "r²SCAN single point with independent-particle optics (8 atoms, 180 k-points, 1 k-point for the optics, 40 empty bands): 46 s on 4 vCPUs (Intel Xeon).", "Together these used 40 vCPU-minutes."]}}